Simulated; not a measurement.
{"formula": "Zn3Sn2O7", "space_group": "Cmc2_1", "property": "surface energy and band edges", "of": {"face": "(0 0 1)", "terminations": ["2 O, with O at 0.41 Å beneath it as cut", "2 O, with 2 O at 0.44 Å and Zn at 0.77 Å beneath it as cut"]}, "method": {"name": "r²SCAN on a slab", "program": "dft"}, "notes": ["The slab's two sides differ, so its energy and stress are their means, and any pair of numbers is in the order of the terminations.", "The slab is bare and stoichiometric. A learned potential (PET-OMat) chose its cut.", "The values leave out spin–orbit coupling.", "The remaining notes are on the crystal's structure and ground state.", "The gap of an oxide of Zn, Cd, In or tetravalent Sn in r²SCAN is often half the real one."], "caution": "Some of these results are doubtful; see the notes after them.", "values": {"mean_surface_energy_J_per_m2": null, "ionisation_energy_eV": null, "electron_affinity_eV": null}, "structure": {"cell": {"a": 18.785, "b": 5.327, "c": 5.312}, "sites": [["Zn", "4a", 0, 0.2465, 0], ["Zn", "8b", 0.2045, 0.2764, 0.0667], ["Sn", "8b", 0.1038, 0.2473, 0.5294], ["O", "4a", 0, 0.1204, 0.6242], ["O", "8b", 0.0745, 0.4185, 0.2014], ["O", "8b", 0.1358, 0.0826, 0.8558], ["O", "8b", 0.2056, 0.3692, 0.4386]], "relaxed_in": "r²SCAN", "starting_structure": "a calculated one from the Alexandria database", "slab": {"atoms": 72, "thickness_A": 15.9, "surface_cell": {"a": 5.33, "b": 9.76, "gamma": 74.2}}}, "ground_state": {"method": "r²SCAN", "program": "dft", "energy_above_hull_meV_per_atom": 55, "magnetic_order": "none"}, "notes_on_the_results": {"notes": ["As cut, the slab has an electric field inside, from a polar cut or from charge that passes between its sides, and it wasn't relaxed. Another termination of this face needn't have one. Such a field tilts a slab's levels, and makes its energy depend on its thickness. So its figures are unreliable, and none is given as a value.", "The cut breaks 8.0 Sn–O (2.03 to 2.04 Å) and 6.0 Zn–O (2.04 to 2.11 Å) bonds per nm², besides 8.0 Zn–O (2.77 Å) contacts, for the two new faces together."], "on_the_method": {"known_error": "None applies, since it gives no value."}}, "run_times": {"this_property": ["The learned potential PET-OMat, first guess at the structure, which DFT may not use (24 atoms): 8 s on 4 vCPUs (Intel Xeon).", "The learned potential PET-OMat, screening and relaxations of candidate slabs, 4 runs (at most 128 atoms): from 92 s (1 face) to 9.8 min (14 faces) on 16 vCPUs, summing to 17 min.", "r²SCAN relaxation in a fixed cell, 4 runs (cell with vacuum): from 21 s (48 atoms, 16 k-points, 4 steps) to 2.2 min (72 atoms, 16 k-points, 5 steps) on 16 vCPUs, summing to 3.6 min.", "r²SCAN single point, 8 runs: from 16 s (24 atoms, 48 k-points) to 7.0 min (24 atoms, 825 k-points) on 4 vCPUs, summing to 11 min.", "r²SCAN single point, 8 runs: from 41 s (72 atoms, 16 k-points, cell with vacuum) to 14 min (120 atoms, 55 k-points, cell with vacuum) on 16 vCPUs (Intel Xeon), summing to 25 min.", "r²SCAN single point with band energies, 2 runs (72 atoms, cell with vacuum): 50 s (16 k-points, bands at 28 k-points) and 1.8 min (12 k-points, bands at 18 k-points) on 16 vCPUs.", "r²SCAN single point with band energies, 2 runs (24 atoms, bands at 1 k-point): 19 s (32 k-points) and 26 s (36 k-points) on 4 vCPUs (Intel Xeon).", "HSE06 single point with band energies (24 atoms, 36 k-points, bands at 2 k-points): 47 s on 16 vCPUs (Intel Xeon).", "HSE06 single point, 2 runs (48 atoms, cell with vacuum): 58 s (9 k-points) and 3.4 min (6 k-points) on 16 vCPUs.", "Together these used 15 vCPU-hours.", "These runs were for 4 cuts of its faces together."]}}